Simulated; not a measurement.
{"formula": "Cu2CdSiTe2Se2", "space_group": "Fmm2", "property": "point defect", "of": {"defect": "In on Cd's site"}, "method": {"name": "r²SCAN+rVV10 supercell at one k-point, searched from several starting structures in PBEsol, corrected for its size, and set against HSE06's band edges", "program": "VASP 6.6.1, with our DFT code for the band edges and the permittivity, and pydefect 0.10.1 for the correction"}, "notes": ["Charges from +1 to −1 were calculated, in a supercell of 48 atoms whose images lie 11.0 Å apart. There, at one mean-value k-point, away from Γ, VASP relaxed nine defect structures with PBEsol, and then, with r²SCAN+rVV10, the best at each charge that the defect held. A relaxation stops, often at its first step in the second functional, once it is predicted to gain under 4 meV more in the first or 8 meV in the second, and that gain is counted. One that runs out of steps may have up to 50 meV left. The size correction (after Kumagai and Oba) uses a static permittivity of 11.5 to 12.5 by axis.", "The remaining notes are on the crystal's structure and ground state.", "r²SCAN+rVV10 puts Cu's and Ag's filled d levels too high, so such a compound's gap is typically 0.6 to 1.1 eV too narrow, and can close."], "caution": "Some of these results are doubtful; see the notes after them.", "values": {"host_band_gap_eV": 1.18, "stable_charges": [1, 0, -1], "transition_levels": [{"charges": "+1/0", "above_valence_band_eV": 1.03, "below_conduction_band_eV": 0.15}, {"charges": "0/-1", "above_valence_band_eV": 1.12, "below_conduction_band_eV": 0.06}], "formation_energy_with_fermi_level_at_valence_band_top_eV": {"+1": -0.01, "0": 1.02, "-1": 2.14}, "formation_energy_with_fermi_level_in_mid_gap_eV": 0.58, "growth_for_these_energies": {"favours_the_defect": "most", "chemical_potentials_from_elements_at_0_K_eV": {"In": -1.02, "Cd": -0.9}, "in_equilibrium_with": ["the phases into which the crystal would decompose, in its place", "solid CdTe from the Materials Project", "solid Cu₄Si from our own calculations", "solid Cu₇Te₄ from OQMD", "solid SiSe₂ (structure by analogy)", "solid Cd₄SiSe₆ from the Materials Project", "solid CuInTe₂ from the Materials Project"]}, "unpaired_electrons": {"+1": 0, "0": 1, "-1": 0}, "capture_of_a_carrier": {"charge_before": 0, "captures": "hole", "zero_phonon_line_eV": 1.03, "relaxation_energy_eV": 0.34, "mean_phonon_energy_meV": 20, "huang_rhys_factor": 17.6, "classical_barrier_to_nonradiative_capture_eV": 0.34, "emission_peak_if_radiative_eV": 0.68, "emission_width_at_300_K_eV": 0.32}}, "structure": {"cell": {"a": 8.347, "b": 8.419, "c": 11.27}, "sites": [["Cu", "8b", 0.25, 0.25, 0], ["Cd", "4a", 0, 0, 0.2271], ["Si", "4a", 0, 0, 0.7296], ["Te", "8c", 0, 0.2308, 0.8715], ["Se", "8d", 0.2215, 0, 0.6047]], "relaxed_in": "r²SCAN+rVV10", "starting_structure": "a calculated one from the Open Quantum Materials Database"}, "ground_state": {"method": "r²SCAN+rVV10", "program": "our DFT code", "energy_above_hull_meV_per_atom": 32, "magnetic_order": "none"}, "notes_on_the_results": {"notes": ["Aligned by the mean electrostatic potential, HSE06's valence-band top lies 0.47 eV below r²SCAN+rVV10's, and its conduction-band bottom 0.14 eV above r²SCAN+rVV10's, whose gap is 0.57 eV with the supercell's settings. These values leave out spin–orbit coupling, which narrows the ground state's gap by 0.09 eV. Unless it is said below, a deep level stays put while those edges move, so its depth changes by that edge's shift.", "At a charge of +1, it has 2 Se at 2.68 Å and 2 Te at 2.77 Å, where Cd had 2 Se at 2.70 Å and 2 Te at 2.79 Å. At a charge of 0, with one unpaired electron and 34% of the atoms' spin on one In, it has 2 Se at 2.78 Å and 2 Te at 2.90 Å, where Cd had 2 Se at 2.70 Å and 2 Te at 2.79 Å, and lies 0.3 Å off the site. At a charge of −1, it has 2 Se at 2.91 Å, 3 Te at 3.11 to 3.71 Å and 3 Cu at 3.33 to 3.50 Å, where Cd had 2 Se at 2.70 Å and 2 Te at 2.79 Å, and lies 0.8 Å off the site.", "These energies put the crystal 32 meV per atom above its competing phases of other formulas, so it is taken as level with them, which narrows the chemical potentials' range or fixes them.", "At a charge of 0 the defect can capture a hole from the valence-band top, which frees 1.03 eV. The atoms then move, by 6.1 amu^½ Å in mass-weighted distance, and give 0.34 eV to phonons, so the emission peaks at 0.68 eV. Of that relaxation, 0.03 eV is the correction for the cell's size, mostly for the ions' polarisation beyond it. The motion and its forces are only those within the cell. By the forces that set off that motion, the phonons' mean energy is 20 meV, and so the Huang–Rhys factor is 18. That makes the band 0.19 eV wide at half its height in the cold, and 0.32 eV at 300 K. The two states' parabolas cross 0.34 eV up, which is the classical barrier to capture without light. Any error in HSE06's gap passes into these energies. Stiff modes rule the phonons' mean energy, so the Huang–Rhys factor is a lower bound. In our tests in GaN, this method's emission peaks were 0.15 to 0.9 eV too low.", "With the Fermi level less than 0.01 eV above the valence-band top its energy is below zero, so it would form until it had pushed the Fermi level back.", "The level (0/−1) lies inside r²SCAN's own conduction band, and would leave the gap if it moved with that edge to HSE06's. The level (0/−1) lies so near the conduction-band bottom that the charge −1 may not be stable. The charge 0 is stable by only 0.05 eV, which is within this method's error, so it may not be stable at all. Only the nearest neighbours are listed, so longer bonds may be left out."], "on_the_method": {"known_error": "Twenty donors' levels were 0.15 eV from measured ones on average, but the seven deeper than 0.1 eV were 0.4 off and the worst 1.4; formation energies were 0.5 eV off for Schottky and Frenkel pairs, nearly all in halides, and a like calculation of neutral oxygen vacancies was 0.8 eV off."}}, "run_times": {"this_property": ["Our DFT code, r²SCAN single point, 2 runs (8 atoms): 12 s (4×4×4 k-mesh) and 23 s (200 k-points) on 4 vCPUs (AMD EPYC).", "Our DFT code, r²SCAN single point with band energies, 4 runs (8 atoms): from 16 s (5×5×5 k-mesh, bands at 4 k-points) to 46 s (128 k-points, bands at 110 k-points) on 4 vCPUs (AMD EPYC), summing to 99 s.", "Our DFT code, HSE06 single point with band energies (8 atoms, 75 k-points, bands at 1 k-point): 63 s on 16 vCPUs (AMD EPYC).", "Our DFT code, r²SCAN DFPT Γ-point phonons, permittivity and Born charges with their ground state (8 atoms, 200 k-points, further k-points of its own for the field's response): 97 s on 16 vCPUs (AMD EPYC).", "pydefect, finite-size charge corrections, 10 runs: 1 to 2 s each on 4 vCPUs (AMD EPYC), summing to 17 s.", "Its runs, timed or not, include those on the perfect crystal, and any on an element, but not those behind its hull of competing phases."]}}